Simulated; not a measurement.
{"formula": "LaMn2O5", "space_group": "Pbam", "property": "lattice thermal conductivity", "of": {"temperature_K": 600}, "method": {"name": "the phonons' Boltzmann equation with three-phonon, four-phonon and isotope scattering but none by spins, and wave-like tunnelling between branches, on forces from r²SCAN+U", "program": "The DFT code, phono3py 4.13 and FourPhonon 1.3, with our own scripts for the force constants", "known_error": "In our test of r²SCAN near 300 K on 44 crystals that are bonded in three dimensions, it lay typically 13% above single crystals' measured values and 50% above polycrystals', and one in ten was off by a factor of 2. None of those was a metal or a magnet, or held hydrogen."}, "notes": ["The crystal is taken as perfectly ordered, and any mixing of its elements on one kind of site, as in a solid solution, would usually lower the conductivity, and greatly if their masses differ widely.", "The conductivity is a mean over directions, for the perfect lattice as it is at 0 K, whether or not that survives to this temperature.", "The force constants were fitted to the forces in 22 randomly displaced supercells, with Born charges found by perturbation theory with PBEsol+U, on the crystal as relaxed in that, with a U of 3.9 eV on Mn.", "The strongest bonds set the cubic forces' share, which says little of a loosely held atom.", "The carriers' medians are weighted by the heat that each mode carries, and that of the free path needn't be the product of the other two. These medians follow whichever modes still carry the heat, so more scattering can raise them.", "Branches are counted from the lowest at each wavevector.", "The phonons' mesh has 175 wavevectors, and a listed mode's share of the heat is that of all its equivalent wavevectors together. The modes nearest Γ also stand for the longer waves that the mesh misses, so their shares, and those of the lowest frequencies, depend on the mesh.", "Tunnelling between branches is in the conductivity, and is left out of the shares of the heat and of the medians.", "The grains' walls are taken to scatter every phonon. The values by axis within one grain have the bulk crystal's tunnelling.", "An element's sites are numbered in the order in which the structure lists them.", "The heat capacity and the diffusivity too are the vibrations' alone.", "Wavevectors q are in the reciprocal axes of the conventional cell.", "The remaining notes are on the crystal's structure and ground state.", "In our tests on oxides, the gap in r²SCAN with a U missed measured ones by 0.5 eV on average, and was about as often too wide as too narrow.", "r²SCAN+U can choose the wrong magnetic order, or give one to a crystal that really has none."], "values": {"conductivity_W_per_m_K": 5.3, "conductivity_by_axis_W_per_m_K": {"a": 4.1, "b": 5.6, "c": 6.3}, "isotopically_pure_conductivity_W_per_m_K": 5.3, "conductivity_in_100_nm_grains_W_per_m_K": 3.7, "conductivity_by_axis_within_one_100_nm_grain_W_per_m_K": {"a": 2.7, "b": 4.0, "c": 4.5}, "frequency_below_which_heat_is_carried_in_100_nm_grains_cm-1": {"50%": 76, "90%": 260}, "percent_of_heat_by_the_lowest_three_branches_in_100_nm_grains": 61, "lattice_thermal_diffusivity_mm2_per_s": 1.7, "isochoric_heat_capacity_MJ_per_m3_K": 3.19, "heat_carriers": {"median_free_path_nm": 40, "median_speed_km_per_s": 3.3, "median_lifetime_ps": 9.2, "percent_of_heat_capacity_that_carries_half_the_heat": 0.46}, "frequency_below_which_heat_is_carried_cm-1": {"50%": 63, "90%": 191}, "percent_of_heat_by_frequency_cm-1": {"0 to 50": 32, "50 to 100": 43, "100 to 150": 10, "150 to 200": 6, "200 to 250": 1, "250 to 300": 1, "300 to 350": 1, "over 350": 4}, "percent_of_heat_by_branch": {"1": 27, "2": 23, "3": 23, "4": 2, "5": 1, "6": 1, "7 to 96": 23}, "modes_that_carry_the_most_heat": [{"branch": 3, "at": "q = (0, 0, 1/7)", "equivalent_wavevectors": 2, "frequency_cm-1": 58, "speed_km_per_s": 6.7, "lifetime_ps": 22, "percent_of_heat": 4.5}, {"branch": 3, "at": "q = (0, 1/5, 0)", "equivalent_wavevectors": 2, "frequency_cm-1": 59, "speed_km_per_s": 7.3, "lifetime_ps": 14, "percent_of_heat": 3.3}, {"branch": 3, "at": "q = (1/5, 0, 0)", "equivalent_wavevectors": 2, "frequency_cm-1": 49, "speed_km_per_s": 5.5, "lifetime_ps": 20, "percent_of_heat": 3.2}, {"branch": 3, "at": "q = (1/5, 1/5, 0)", "equivalent_wavevectors": 4, "frequency_cm-1": 75, "speed_km_per_s": 6.2, "lifetime_ps": 9.5, "percent_of_heat": 3.0}, {"branch": 1, "at": "q = (0, 0, 1/7)", "equivalent_wavevectors": 2, "frequency_cm-1": 28, "speed_km_per_s": 3.4, "lifetime_ps": 53, "percent_of_heat": 3.0}, {"branch": 1, "at": "q = (1/5, 0, 0)", "equivalent_wavevectors": 2, "frequency_cm-1": 29, "speed_km_per_s": 3.3, "lifetime_ps": 51, "percent_of_heat": 2.8}, {"branch": 2, "at": "q = (0, 1/5, 1/7)", "equivalent_wavevectors": 4, "frequency_cm-1": 47, "speed_km_per_s": 4.0, "lifetime_ps": 22, "percent_of_heat": 2.8}, {"branch": 1, "at": "q = (1/5, 0, 1/7)", "equivalent_wavevectors": 4, "frequency_cm-1": 40, "speed_km_per_s": 3.1, "lifetime_ps": 32, "percent_of_heat": 2.6}], "heat_capacity_weighted_anharmonic_linewidth_percent_of_frequency": 2.3, "cubic_forces_at_classical_thermal_displacements_percent_of_harmonic": 20, "four_phonon_percent_of_heat_carrying_phonons_scattering": 5, "tunnelling_percent_of_conductivity": 10}, "structure": {"cell": {"a": 7.695, "b": 8.715, "c": 5.744}, "sites": [["La", "4g", 0.1462, 0.3268, 0], ["Mn", "4e", 0, 0, 0.2594], ["Mn", "4h", 0.0886, 0.6485, 0.5], ["O", "4f", 0, 0.5, 0.281], ["O", "4g", 0.1524, 0.0499, 0], ["O", "4h", 0.1507, 0.061, 0.5], ["O", "8i", 0.0942, 0.7946, 0.2524]], "relaxed_in": "r²SCAN+U (U = 1.7 eV on Mn)", "starting_structure": "a calculated one from the Materials Project"}, "ground_state": {"method": "r²SCAN+U", "program": "dft", "energy_above_hull_meV_per_atom": 0, "magnetic_order": "antiferromagnetic"}, "notes_on_the_results": {"notes": ["The forces are those of the antiferromagnetic state that was calculated, at 0 K. Its spins or orbitals then have less symmetry than the crystal, so the fit averages the force constants over their domains, and misses the harmonic forces by 0.4%. Heat that the spins carry is left out, and so is their scattering of phonons. That scattering would lower the lattice's part, above all where the spins are disordered. In our test at 300 K, MnF₂, MnO and MnTe, and NiO and Fe₂O₃ with a U, came out at 0.7 to 1.4 times their measured conductivities, but Cr₂O₃ at 3.4 times.", "The conductivity would be 5% higher without four-phonon scattering, and unchanged in the relaxation-time approximation.", "Our own correction for the longest sound waves, which phono3py's mesh samples poorly, gives 17% of the conductivity.", "Tunnelling isn't calculated again for the mean values without four-phonon scattering, with one isotope of each element and in grains, but is held at 0.54 W/(m K).", "By the fitted force constants, the lowest optical mode at Γ is 98 cm⁻¹, moving the atoms mostly along c, with 87% of its kinetic energy on La; and the lowest mode of the waves that double the cell, at q = (0, 1/2, 0), is 62 cm⁻¹, moving the atoms mostly along a, with 48% of its kinetic energy on La, 30% on Mn (15% on Mn2 and 14% on Mn1) and 23% on O.", "A separate calculation of its harmonic spectrum, by frozen waves, found no imaginary mode at its own wavevectors."]}, "run_times": {"this_property": ["Drawing of randomly displaced supercells: 6 s on 4 vCPUs (AMD EPYC).", "r²SCAN+U single point, 26 runs (spin-polarised): from 2.3 min (192 atoms, 3 k-points) to 19 min (320 atoms, 6 k-points) on 16 vCPUs, summing to 3.2 h.", "PBEsol+U single point, 3 runs (64 atoms, spin-polarised): from 30 s (12 k-points) to 82 s (60 k-points) on 16 vCPUs (AMD EPYC), summing to 2.4 min.", "PBEsol+U search for the lowest filling of the orbitals (64 atoms, 6 k-points, spin-polarised, light settings): 1.7 min on 4 vCPUs (AMD EPYC).", "PBEsol+U relaxation (64 atoms, 12 k-points, spin-polarised, 6 steps): 47 s on 16 vCPUs (AMD EPYC).", "PBEsol+U single point with band energies, 2 runs (64 atoms, 60 k-points, spin-polarised): 2.8 min (bands at 33 k-points) and 3.8 min (bands at 20 k-points) on 16 vCPUs (AMD EPYC).", "PBEsol+U DFPT permittivity and Born charges with their ground state (64 atoms, 24 k-points, 96-point k-mesh for the field's response in a reduced basis, spin-polarised): 28 min on 32 vCPUs (AMD EPYC).", "phono3py and FourPhonon, phonon Boltzmann transport with three-phonon scattering and randomly sampled four-phonon processes, after a fit of force constants to given forces (32 atoms, 175 three-phonon q-points): 7.4 min on 16 vCPUs (AMD EPYC).", "Together these used 70 vCPU-hours."]}}